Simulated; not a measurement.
{"fragment": "Ni(acac)2", "formula": "NiC10H14O4", "covered_by": "acac*, 2 in the cell, or 1.3 a nm²", "abbreviations": {"acac": "acetylacetonate, C5H7O2"}, "face": "NiSi(111)", "about": "Part of a network of reactions for the thermal atomic layer deposition of NiSi on itself. The slab was cut from the crystal at rev-vdW-DF2's lattice (a = 5.156, b = 3.364, c = 5.600 Å), and is 8.2 Å thick, with its lowest 57% of atoms held and Ni and Si outermost. In rev-vdW-DF2 it had the lowest surface energy, by only 1 to 3%, of 39 endings of 9 low-index faces that aren't polar, each in its smallest cell, at chemical potentials midway between those of the film's equilibria with its two neighbouring solids. In rev-vdW-DF2's tests of this slab with Cl, CO and an adatom, a finer k-mesh than the energies' moved an energy of adsorption by up to 0.01 eV (0.8%), a wider cell (where the site was the same) by 0.009 eV (0.7%), and more held layers by 0.03 eV (2.3%), where the percentages are of those energies' mean size.", "method": "Plane-wave PAW DFT in our DFT code. rev-vdW-DF2 made the structures and vibrations, from starts that learned potentials proposed, and r²SCAN+rVV10, optB88-vdW and RPBE are single points on those structures. optB88-vdW is close kin to rev-vdW-DF2, so their agreement shows little. RPBE has no dispersion, so it binds large fragments too weakly, to the slab and to each other. A star marks what is adsorbed. Energies are electronic, with no zero-point energy unless they say so. PET-MAD ran with D3 dispersion. The slab is Ni56Si64, with its lowest 68 atoms held, in a cell of 1.54 nm² by 27.5 Å, with a dipole correction. Its k-mesh is 2×2 shifted for structures and 3×3 shifted for energies, which are extrapolated from a Gaussian smearing of 0.2 eV. Each energy had a search for lower electronic states. rev-vdW-DF2's also tested for a magnet, and the other methods have spin only where it found one. In a bond or a structure the slab's atoms are marked (s) and the layer's (l), and z is from the slab's highest atom under the layer alone. Atoms count as bonded within 1.22 times the sum of their covalent radii plus 0.1 Å, and hollows of different stacking aren't told apart. Wavenumbers are with the slab held still, so by the reduced mass the stretch of a bond to one of its atoms is too low, by up to about half where that atom is much the lighter. The layer is held still too, so the stretch of a heavy atom's bond to one of its light atoms can be several times too low. The layer's copies are spectators, and whatever the equation names is added to them. Every structure has that same count, which stay whole on the slab but are arranged anew, and its energy is taken against the layer alone, as its own search arranged it, which needn't be the lowest way. What is added can squeeze the spectators into the rest of a small cell, which can cost more than on a wide face at this coverage. Only a metal atom that is added, bare or in a complex, may bond to spectators, and not if one of its ligands is their like. Any other bond to one counts as another species, and so as another step. Whether such a layer would form, or last at a process's temperature, isn't tested here.", "the_layer_alone_in_rev-vdW-DF2": {"copies_by_their_bonds": {"C to 1 Ni; C to 1 Si; O to 1 Si (×2)": 2}}, "known_errors": ["Against 9 binding energies of H, O and small molecules on Ru, Rh and Ir, derived from measurements, the mean absolute error was 0.33 eV (29% of the mean size) in rev-vdW-DF2, 0.49 (43%) in r²SCAN+rVV10, 0.33 (29%) in optB88-vdW and 0.29 (25%) in RPBE. In rev-vdW-DF2, all of them were too strong. RPBE's error is mostly that of NH₃ and two alkanes, which it binds too weakly or not at all. In rev-vdW-DF2, 7 differences between them of over 0.2 eV (0.61 on average) were 25% off, and 100% had the right sign. So rev-vdW-DF2 missed our pass mark (0.2 eV and 25%, with differences under 50% off and 85% right in sign). Trends between faces are barely tested. No measured case had a halogen, a precursor or a large ligand, or was on Mo or a compound.", "In all 26 whole reactions that were checked against tabulated enthalpies (of metal halides, carbonyls and RuO₄), all four methods put the way from the gaseous precursor to the film too far uphill, by a mean 1.6 to 1.9 eV a molecule (47% to 57% of the mean size). Their spread doesn't show this error, and how it's shared among the steps is unknown.", "That check is of clean faces. Among spectators only two values were checked, water's binding among O on Ru and CO's barrier to burning among O on Rh (with 0.44 of a layer, against the measured 0.5), and the mean absolute error was 0.18 eV (20% of the mean size) in rev-vdW-DF2, 0.33 (37%) in r²SCAN+rVV10, 0.18 (21%) in optB88-vdW and 0.27 (30%) in RPBE. These are too few for a pass.", "A lower arrangement may exist. A fragment that is no step's reactant has seldom had such a start.", "Of 161 random states and tops on covered faces, a search twice as long from another seed found one lower by over 0.1 eV for 29 (18%), by 1.12 eV at most, and only a higher one for 25. It found one for 1 of the 2 that had none.", "In 14 random cases with no spin in the narrower cells, VASP's r²SCAN+rVV10 gave the saddles' heights over their two ends within 0.008 eV of this program's on average (1.0% of their mean size), and 0.04 eV at worst."], "search": "The learned potential PET-MAD relaxed 56 starts, and then 48 changes to the lowest. The starts brought the free molecule down onto the layer or into a hole in it, or took its poses from the clean face, so a lower form may lie behind a barrier. Another learned potential relaxed the lowest again. DFT relaxed 3 of the proposed structures.", "reaction": "Ni(acac)2(g) → Ni(acac)2*", "its_energy_eV": {"covered": {"rev-vdW-DF2": -1.76, "r²SCAN+rVV10": -1.95, "optB88-vdW": -2.14, "RPBE": 0.88, "range": "3.02 eV, 179% of their mean size (0.38 eV without RPBE)", "signs": "differ, but only by RPBE's"}, "clean": {"rev-vdW-DF2": -2.47, "r²SCAN+rVV10": -2.86, "optB88-vdW": -2.65, "RPBE": -0.01}}, "rise_from_the_clean_face_eV": {"rev-vdW-DF2": 0.7, "r²SCAN+rVV10": 0.91, "optB88-vdW": 0.52, "RPBE": 0.88, "range": "0.39 eV, 52% of their mean size (0.39 eV without RPBE)", "signs": "agree"}, "entrance": "PET-MAD pressed the molecule through the layer onto the slab and lifted it off in several ways, and DFT relaxed only the highest point of the lowest one or two, with the height of its centre held and springs that keep its bonds from stretching far, which can raise it. A point whose layer then moved by over 0.8 Å is passed over, so the easiest way in may be lower. It lay 4.6 Å from the slab, and at -0.15 eV against the free molecule in rev-vdW-DF2. So no clear barrier over the gas was seen, but the potential may hide one further in. The layer moved by up to 0.3 Å in that relaxation, so a point further in may lie higher.", "in_rev-vdW-DF2": {"bonded": "Ni to 1 Ni and 3 Si; C to 1 Si (×2); O to 1 Si (×2)", "bonded_on_the_clean_face": "Ni to 1 Si; C to 1 Si; O to 1 Si (×2)", "bonds_to_the_slab_Å": {"Ni1–Si(s)": [2.23, 2.36, 2.63], "Ni1–Ni(s)": [2.43], "C6–Si(s)": [2.0], "O7–Si(s)": [1.72], "O15–Si(s)": [1.76], "C22–Si(s)": [2.04]}, "own_bonds_Å": {"C2–C6": 1.53, "C6–O7": 1.44, "C6–C8": 1.51, "C8–C10": 1.35, "C10–C11": 1.5, "Ni1–O15": 2.04, "C10–O15": 1.37, "C16–C20": 1.5, "Ni1–O21": 2.19, "C20–O21": 1.24, "C20–C22": 1.49, "C22–C24": 1.5, "C24–C25": 1.5, "Ni1–O29": 2.09, "C24–O29": 1.24}, "bader_charge_e": -2.65, "bader_charges_e": {"Ni1": 0.19, "C2": 0.02, "C6": -0.05, "O7": -1.28, "C8": -0.03, "C10": 0.48, "C11": 0.04, "O15": -1.33, "C16": -0.01, "C20": 0.9, "O21": -1.11, "C22": -0.5, "C24": 0.88, "C25": -0.01, "O29": -1.11}, "work_function_eV": {"the_layer_alone": 4.22, "with_it": 3.34}, "to_the_nearest_spectators_Å": ["C10–H(l) 2.41", "H27–O(l) 2.42"], "structure_Å": "Ni1 0.00 0.00 1.09; C2 4.96 0.26 2.55; H3 5.40 1.08 1.95; H4 4.58 0.68 3.50; H5 5.75 -0.47 2.78; C6 3.82 -0.42 1.78; O7 2.87 0.59 1.41; C8 3.15 -1.38 2.73; H9 3.69 -1.56 3.67; C10 1.85 -1.76 2.73; C11 1.08 -2.18 3.94; H12 0.47 -3.07 3.73; H13 1.73 -2.35 4.81; H14 0.37 -1.37 4.20; O15 1.03 -1.68 1.64; C16 -1.06 3.64 3.29; H17 -0.12 3.80 3.82; H18 -1.15 4.41 2.49; H19 -1.93 3.76 3.96; C20 -1.05 2.30 2.62; O21 0.01 1.66 2.53; C22 -2.35 1.81 2.06; H23 -3.20 2.44 2.37; C24 -2.54 0.38 2.47; C25 -3.79 0.01 3.21; H26 -4.66 0.55 2.81; H27 -3.96 -1.08 3.13; H28 -3.67 0.29 4.27; O29 -1.63 -0.46 2.32; Si(s) -1.39 -0.42 -0.60; Ni(s) -0.12 1.75 -0.59; Si(s) 1.94 0.73 -0.03; Si(s) 1.28 -1.98 -0.08; Si(s) 4.53 -1.09 0.04; Si(s) -2.31 1.83 0.02; H(l) 2.65 -3.98 3.23; O(l) -3.88 -2.79 1.43"}, "notes": ["Ni(acac)2* is bound differently on the clean face (Ni to 1 Si; C to 1 Si; O to 1 Si (×2)), so the two faces' values are of unlike states."], "run_times": ["a search for a fragment's layers with the learned potential PET-MAD (190 atoms): 1,984 s on 16 vCPUs (AMD EPYC).", "anneals by molecular dynamics, and relaxations with a learned potential, and not DFT (148 atoms): 130 s on one shared H100.", "relaxations with a learned potential, and not DFT, 2 runs (148 to 177 atoms): 2 to 3 s each on one shared H100.", "rev-vdW-DF2 relaxation of a slab in our DFT code, 7 runs (148 to 177 atoms): 270 to 1,004 s each on 16 vCPUs (AMD EPYC, Intel Xeon).", "rev-vdW-DF2 single point on a slab in our DFT code, with a search for lower electronic states, 4 runs (148 to 177 atoms): 64 to 1,507 s each on 16 vCPUs (AMD EPYC, Intel Xeon).", "a search for a fragment's poses with the learned potential PET-MAD (149 atoms): 3,573 s on 16 vCPUs (AMD EPYC).", "a search for a fragment's poses among spectators with the learned potential PET-MAD (177 atoms): 2,500 s on 16 vCPUs (Intel Xeon).", "r²SCAN+rVV10 single point on a slab in our DFT code, with a search for lower electronic states, 4 runs (148 to 177 atoms): 333 to 1,459 s each on 16 vCPUs (AMD EPYC, Intel Xeon).", "optB88-vdW single point on a slab in our DFT code, with a search for lower electronic states, 4 runs (148 to 177 atoms): 122 to 521 s each on 16 vCPUs (AMD EPYC, Intel Xeon).", "RPBE single point on a slab in our DFT code, with a search for lower electronic states, 4 runs (148 to 177 atoms): 74 to 210 s each on 16 vCPUs (AMD EPYC, Intel Xeon).", "rev-vdW-DF2 force constants of an adsorbate by finite differences in our DFT code, 5 runs (177 atoms): 1,542 to 2,790 s each on 16 vCPUs (AMD EPYC, Intel Xeon).", "rev-vdW-DF2 relaxation with a molecule's height held in our DFT code, with the learned potential PET-MAD choosing the steps, 2 runs (177 atoms): 781 to 784 s each on 16 vCPUs (Intel Xeon).", "a run of our DFT code that needed more memory, 2 runs (148 to 177 atoms): 289 to 1,234 s each on 16 vCPUs (AMD EPYC, Intel Xeon).", "rev-vdW-DF2 single point on a slab in our DFT code, with a search for lower electronic states, 2 runs (148 to 177 atoms): 333 to 935 s each on 32 vCPUs (AMD EPYC)."]}